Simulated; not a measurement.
{"formula": "Ca3As2", "space_group": "P-3m1", "property": "Bader charges", "method": {"name": "r²SCAN+rVV10, with Bader's analysis of the density", "program": "our DFT code", "known_error": "In our tests on over 100 crystals, our DFT code's and VASP's mean charges of an element differed by 0.01 e in the median, and by about 0.3 e at most, in perchlorates, where our DFT code's match a calculation with all the electrons."}, "notes": ["Sites are numbered by element in the order of the structure's list, and are given only where an element's atoms differ by 0.05 e or more.", "A Bader charge is not an oxidation state: in a salt it's usually smaller, and in an alloy it also counts how the atoms share the space.", "Our own script averages the atoms' charges, and gives any maximum of the density on a bond between two like atoms of a non-metal or metalloid to those atoms.", "The remaining notes are on the crystal's structure and ground state.", "The gap in r²SCAN+rVV10 is typically 20 to 30% too narrow, by our tests."], "caution": "The crystal's structure or ground state is in some doubt; see the notes after the results.", "structure": {"cell": {"a": 4.787, "c": 7.043}, "sites": [["Ca", "1a", 0, 0, 0], ["Ca", "2d", "1/3", "2/3", 0.3379], ["As", "2d", "1/3", "2/3", 0.7732]], "relaxed_in": "r²SCAN+rVV10", "starting_structure": "a calculated one from the Alexandria database"}, "values": {"mean_charges_e": {"Ca": 1.4, "As": -2.1}, "charges_of_unlike_sites_e": {"Ca1": 1.44, "Ca2": 1.38}, "mean_basin_volumes_Å3": {"Ca": 15.5, "As": 46.6}}, "ground_state": {"method": "r²SCAN+rVV10", "program": "our DFT code", "energy_above_hull_meV_per_atom": 22, "magnetic_order": "none"}, "notes_on_the_results": {"notes": ["The remaining notes are on the crystal's structure and ground state.", "The crystal lies 22 meV per atom above another structure of this formula, one from our own calculations in space group Pnma."]}, "run_times": {"this_property": ["Our DFT code, r²SCAN+rVV10 single point with Bader charges (5 atoms, 288 k-points): 9 s on 4 vCPUs (AMD EPYC)."]}}